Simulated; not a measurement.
{"formula": "ScAgIn", "space_group": "P6_3/mmc", "property": "optical response and colour of a metal", "method": {"name": "r²SCAN", "program": "dft", "known_error": "In our tests on 21 metals, its reflectance near 633 nm missed the measured one by 4 percentage points in the median, but by 19 to 28 in copper, TiN and AuAl₂, and in an earlier test by 38 in VN."}, "notes": ["The spectrum is that of independent particles, without local fields or spin–orbit coupling. The free electrons' damping isn't calculated, but taken as 0.1 eV. The transitions between bands are smeared by 0.1 eV, and their lifetimes, which would smooth peaks and dips, are left out.", "A reflectance is a flat surface's at normal incidence, and the colour is that of its mirror reflection in daylight. They and ε are means over polarisations. The film is free-standing and has that mean ε, and the sunlight is AM1.5G. The sphere is far smaller than the wavelength, and a value for a range is a mean over photon energy.", "r²SCAN puts the filled d bands of Ag too high, so any transitions from them begin too low, in a true metal by some tenths of an eV. These are the figures of the magnetic order that is given, and can change much with that order. The plasma energy and colour can be far off if the moments are false.", "The lowest plasmon is taken as the first energy at which ε₁ rises through zero with an ε₂ under 2, or under 5 if that zero is sharp. The strongest peak of energy loss can lie far higher."], "caution": "The crystal's structure or ground state is in some doubt; see the notes after the results.", "structure": {"cell": {"a": 4.742, "c": 6.37}, "sites": [["Sc", "2a", 0, 0, 0], ["Ag", "2c", "1/3", "2/3", 0.25], ["In", "2d", "1/3", "2/3", 0.75]], "relaxed_in": "r²SCAN", "starting_structure": "a calculated one, made by putting other elements into a structure from the Materials Project or the Crystallography Open Database and relaxing it with the learned potential PET-OMat"}, "values": {"unscreened_plasma_energy_of_free_electrons_eV": 5.04, "least_unscreened_plasma_energy_over_polarisations_eV": 4.02, "polarisation_of_plasmon_and_onset": "along c", "lowest_plasmon_eV": 6.55, "interband_onset_eV": null, "reflectance_percent": {"450 nm": 44, "550 nm": 47, "633 nm": 58, "650 nm": 61}, "permittivity_at_633_nm": {"ε1": -5.7, "ε2": 13}, "interband_ε2": {"0.5 eV": 17, "0.75 eV": 6.1, "1 eV": 13, "1.25 eV": 17, "1.5 eV": 32, "2 eV": 12, "3 eV": 11, "5 eV": 7.2}, "plasmonic_quality_−ε1/ε2_at_633_nm": 0.44, "colour_CIELAB": {"L*": 75, "a*": 6, "b*": 6, "C*": 9}, "sunlight_absorbed_by_an_opaque_piece_percent": 44, "daylight_through_a_10_nm_film_percent": 37, "width_of_hyperbolic_range_eV": 0.0, "absorption_of_a_small_sphere_in_water_um2_per_um3": {"400 to 700 nm": 21, "700 to 1350 nm": 4.8}, "mean_interband_ε2_from_800_to_2500_nm": 15}, "ground_state": {"method": "r²SCAN", "program": "dft", "energy_above_hull_meV_per_atom": 24, "magnetic_order": "ferromagnetic"}, "notes_on_the_results": {"notes": ["The free electrons' plasma energy is 5.04 eV (4.0 across c and 6.6 along c). The plasmon is given for light polarised along c, where the crystal conducts best. That polarisation's ε₁ first rises through zero at 3.20 eV, but with an ε₂ of 5.6 that is too damped to count as a plasmon. The lowest zero that is sharp, or has little loss, is the plasmon at 6.55 eV. By axis, the lowest plasmons are: none under 8 eV (a zero at 0.82 eV is too damped) across c and 6.55 eV (a zero at 3.20 eV is too damped) along c.", "Up to 8 eV, the mean ε₂ of the transitions between bands has local peaks of 33 at 1.5 eV and 13 at 4.1 eV. For light polarised along c, the ε₂ of the transitions between bands is already over 1 at 0.3 eV, the lowest energy that is looked at, so no onset is given. A clear window, in which it stays under 1 just above the plasmon, is looked for only where the plasmon lies under 5 eV.", "At 633 nm, by axis, ε is −3.8 + 14i across c and −9.5 + 11i along c. Depending on the polarisation, it reflects 54% across c and 66% along c, a contrast of 12 points.", "The absorption of a small sphere of it in water has no strong, clear peak between 0.5 and 5 eV, but rises to 75 μm² per μm³ by 5 eV. The sphere's plasmon needs ε₁ near −3.5 and a small ε₂.", "From 2.21 eV to 3.19 eV, ε₁ is negative for one polarisation and positive for another, and that is the widest of several such stretches. But to count as hyperbolic it has to be larger in size than ε₂ in both, and no such range is 0.05 eV wide. Within that stretch it comes nearest at 2.74 eV, where ε is 4.7 + 12i across c and −3.4 + 8.5i along c.", "The remaining notes are on the crystal's structure and ground state.", "Another structure of this formula, one from OQMD in space group P-62m, lies 15 meV per atom below the crystal.", "DFT often gives a metal weak moments that the real one lacks, so this one's may not be real."]}, "run_times": {"this_property": ["r²SCAN single point with independent-particle optics (6 atoms, 864 k-points, 91 bands, k·p interpolation between the k-points, spin-polarised): 94 s on 4 vCPUs (AMD EPYC)."]}}